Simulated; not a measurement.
{"series": "Core levels after adsorption of the hydrides of C, N, O and F on bare monoclinic HfO₂(-111)", "what_changes": "the element", "about": "These values are gathered from the members' own records, and the series may have further members that aren't given here. A pair of members is compared in the methods that have both. The methods disagree on it if two put it in opposite orders, each by more than any stated margin, and it's otherwise too close to tell if one is within that margin. Signs are counted likewise. A percentage is null where the mean size is within the margin. Agreement between methods doesn't show that they're right.", "quantities": [{"quantity": "shift of the named atom's line from the free molecule's, in eV", "methods_and_checks": ["Plane-wave PAW DFT in VASP 6.6.1, as the difference of total energies with and without a core hole, corrected on a surface for the hole's periodic images. Each functional takes the same structure, which r²SCAN+rVV10 in our DFT code relaxed, mostly from a learned potential's proposal. Each element's binding energies are tied to one measured line, so the functionals' agreement on their size shows little, and it's their changes between members that test them. The runs have a frozen core, and on our test molecules r²SCAN's 2p shifts of Al, Si, P and S were on average 6 to 7% larger than all-electron PySCF's, by up to 0.6 eV, and some metals' were off by as large a share or more. A small shift whose initial- and final-state parts nearly cancel can be off by a larger one. A member with unlike atoms of an element gives the sort that its note names. Unless the quantity names an element, that atom can be of another element from one member to the next, as the one that binds comes first. Outside metals each face has its own zero, its vacuum level, so a change of binding energy between faces includes that of their potentials, and spectra wouldn't show it as it stands. Members can differ in their site and coverage, and their own records have the known errors."], "members": [{"member": "NH3", "note": "1s of N in NH3, bonded to 3 H, and to Hf of the surface; counted from free NH3's N bonded to 3 H; its sort is unchecked against measurements", "r²SCAN": 0.17, "HSE06": 0.22, "PBEsol": 0.1}, {"member": "H2O", "note": "1s of O in H2O, bonded to 2 H, and to Hf of the surface; counted from free H2O's O bonded to 2 H; its sort is unchecked against measurements", "r²SCAN": -1.69, "HSE06": -1.7, "PBEsol": -1.73}], "agreement": {"margin": 0.1, "all methods": {"on_each_member's_sign": {"agree": 1, "disagree": 0, "too_close_to_tell": 1}, "on_each_pair's_order": {"agree": 1, "disagree": 0}}, "HSE06 against r²SCAN": {"on_each_member's_sign": {"agree": 2, "disagree": 0}, "on_each_pair's_order": {"agree": 1, "disagree": 0}, "mean_difference": 0.02, "mean_absolute_difference_as_percent_of_the_mean_size": 3.2, "mean_absolute_difference_in_changes_between_members_as_percent_of_their_mean_size": 3.2}, "PBEsol against r²SCAN": {"on_each_member's_sign": {"agree": 1, "disagree": 0, "too_close_to_tell": 1}, "on_each_pair's_order": {"agree": 1, "disagree": 0}, "mean_difference": -0.055, "mean_absolute_difference_as_percent_of_the_mean_size": 5.9, "mean_absolute_difference_in_changes_between_members_as_percent_of_their_mean_size": 1.6}}}, {"quantity": "shift from the substrate's own line, of a surface atom that the species has changed, in eV", "methods_and_checks": ["Plane-wave PAW DFT in VASP 6.6.1, as the difference of total energies with and without a core hole, corrected on a surface for the hole's periodic images. Each functional takes the same structure, which r²SCAN+rVV10 in our DFT code relaxed, mostly from a learned potential's proposal. Each element's binding energies are tied to one measured line, so the functionals' agreement on their size shows little, and it's their changes between members that test them. The runs have a frozen core, and on our test molecules r²SCAN's 2p shifts of Al, Si, P and S were on average 6 to 7% larger than all-electron PySCF's, by up to 0.6 eV, and some metals' were off by as large a share or more. A small shift whose initial- and final-state parts nearly cancel can be off by a larger one. A member with unlike atoms of an element gives the sort that its note names. Unless the quantity names an element, that atom can be of another element from one member to the next, as the one that binds comes first. Outside metals each face has its own zero, its vacuum level, so a change of binding energy between faces includes that of their potentials, and spectra wouldn't show it as it stands. Members can differ in their site and coverage, and their own records have the known errors."], "members": [{"member": "NH3", "note": "4f7/2 of surface Hf bonded to 6 O, and to N of the species; its sort is unchecked against measurements", "r²SCAN": 0.24, "HSE06": 0.26, "PBEsol": 0.23}, {"member": "H2O", "note": "4f7/2 of surface Hf bonded to 6 O, and to O of the species; its sort is unchecked against measurements", "r²SCAN": 0.09, "HSE06": 0.11, "PBEsol": 0.08}], "agreement": {"margin": 0.1, "all methods": {"on_each_member's_sign": {"agree": 1, "disagree": 0, "too_close_to_tell": 1}, "on_each_pair's_order": {"agree": 1, "disagree": 0}}, "HSE06 against r²SCAN": {"on_each_member's_sign": {"agree": 1, "disagree": 0, "too_close_to_tell": 1}, "on_each_pair's_order": {"agree": 1, "disagree": 0}, "mean_difference": 0.02, "mean_absolute_difference_as_percent_of_the_mean_size": 12.1, "mean_absolute_difference_in_changes_between_members_as_percent_of_their_mean_size": 0.0}, "PBEsol against r²SCAN": {"on_each_member's_sign": {"agree": 1, "disagree": 0, "too_close_to_tell": 1}, "on_each_pair's_order": {"agree": 1, "disagree": 0}, "mean_difference": -0.01, "mean_absolute_difference_as_percent_of_the_mean_size": 6.1, "mean_absolute_difference_in_changes_between_members_as_percent_of_their_mean_size": 0.0}}}]}